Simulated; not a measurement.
{"subject": "Segregation of O as an interstitial to the coincidence interface of Al3Sc(111) with two sheets of graphene", "series": ["Guests as interstitials at the coincidence interface of Al3Sc(111) with two sheets of graphene, in which the guest changes", "O as an interstitial at the interfaces of Al3Sc (L12), in which the other material or the faces that meet changes"], "method": "Plane-wave PAW r²SCAN+rVV10, at a cutoff of 540 eV, with no spin–orbit coupling, zero-point energy or entropy. The periodic cell has 136 sites and one guest for every 0.87 nm² of the interface, 10.0 Å from its images. Its size is fixed, and its second interface, whose atoms are held, is 15.6 Å away across the Al3Sc. The learned potential PET-MAD proposed forms at the interface from 66 starts. r²SCAN+rVV10 relaxed 6 of those forms, mostly the likeliest to be lowest. The perfect crystal, in a cell of 108 sites, was searched likewise. Throughout, the perfect crystal included, the guest is an added atom. It may prefer another sort of site, which isn't compared here. A guest beside a vacancy wasn't tried, and a large one may lie lower there. Nor was it tried on the sites of the C or inside that, where it may lie lower. Relaxations ran to 0.015 eV/Å, looser than the program's default, on 4 k-points with a Gaussian smearing of 0.25 eV. Each energy is a single point on 28 k-points, at a smearing of 0.15 eV, with a search for lower electronic states, extrapolated to no smearing. In those the program solves a few k-points and interpolates to the rest, which isn't its default, and the search's trials take a coarser mesh. The other cells' meshes are about as dense. The other methods are such single points on r²SCAN+rVV10's lowest structures, scaled to their own volume of Al3Sc: rev-vdW-DF2 (510 eV, lengths × 1.0035) and RPBE+D4 (510 eV, lengths × 0.9961). Neighbours are an element's atoms up to 1.25 times as far as its nearest. A segregation energy is a form's energy less that of the guest's lowest form in the perfect crystal, so a negative one means that the interface binds it. Whether the guest would dissolve or precipitate isn't tested.", "known_errors": "In our tests on 6 cases at interfaces, twice the area moved the lowest segregation energy by 0.04 eV on average (8% of the mean size, and at most 0.11 eV), and the change in the work of separation by 0.07 eV on average (8% of the mean size, and at most 0.18 eV). Harder searches on other potentials found a form over 0.05 eV lower, in the bulk or at the interface, in none of 20 random cases, and on the faces in 4 of 20. None of those tests had a compound wire or SiO2. An added guest in a conducting compound has many forms. ", "lab_check": "Too few measurements could be compared to pass or fail our segregation energies at interfaces. Against the only one, a loosely measured enthalpy at Al's interface with Al₂O₃, r²SCAN bound the guest too weakly, by 57% of the measured size.", "clean_interface": {"method": "r²SCAN+rVV10", "surface_cells_of_wire_and_partner": [3, 16], "angle_between_their_shortest_lattice_vectors_deg": 30.0, "wire_strain_percent": 0, "partner_principal_strains_percent": [1.8, 1.8], "wire_thickness_A": 15.6, "partner_thickness_A": 7.0, "wire_atoms_in_a_full_layer": 12, "wire_atoms_added_at_the_interface": 0, "wires_outer_layers": [{"atoms": 12, "spacing_from_the_partners_first_layer_A": 3.65}], "pairs_across_the_interface": {"Al-C": {"shortest_A": 3.61}, "Sc-C": {"shortest_A": 3.73}}, "work_of_separation_J_m2": 0.34, "work_of_parting_one_layer_within_the_wire_J_m2": 2.62, "found_by": "learned potentials' searches over translations and the number of the wire's formula units, with the lowest forms relaxed in r²SCAN+rVV10. The orientation and termination were chosen, and the interface was kept sharp."}, "in_the_perfect_crystal": [{"form": "interstitial", "r²SCAN+rVV10": {"nearest_site_of_the_clean_cell_A": 1.69, "guest_to_neighbours_A": {"Al": [1.82, 1.82, 1.82], "Sc": [2.12]}, "guest_Voronoi_volume_A3": 10.5, "largest_move_of_the_host_A": 0.13, "guest_Bader_charge_e": -1.87}}, {"form": "interstitial", "r²SCAN+rVV10": {"nearest_site_of_the_clean_cell_A": 1.53, "guest_to_neighbours_A": {"Al": [1.76, 1.76], "Sc": [2.21, 2.21]}, "guest_Voronoi_volume_A3": 10.4, "largest_move_of_the_host_A": 0.24, "guest_Bader_charge_e": -1.8, "above_the_lowest_eV": 0.34}}], "at_the_interface": [{"form": "interstitial, 1.0 Å from the plane", "such_places_per_nm2": 3.47, "r²SCAN+rVV10": {"nearest_site_of_the_clean_cell_A": 1.77, "guest_to_neighbours_A": {"Al": [1.82, 1.82], "Sc": [2.03]}, "guest_Voronoi_volume_A3": 14.1, "largest_move_of_the_host_A": 0.13, "guest_Bader_charge_e": -1.7, "segregation_energy_eV": -1.64}}, {"form": "interstitial, 1.0 Å from the plane", "such_places_per_nm2": 3.47, "r²SCAN+rVV10": {"nearest_site_of_the_clean_cell_A": 1.76, "guest_to_neighbours_A": {"Al": [1.81, 1.82], "Sc": [2.02]}, "guest_Voronoi_volume_A3": 14.1, "largest_move_of_the_host_A": 0.12, "guest_Bader_charge_e": -1.7, "segregation_energy_eV": -1.63}}, {"form": "interstitial, 1.0 Å from the plane", "such_places_per_nm2": 3.47, "r²SCAN+rVV10": {"nearest_site_of_the_clean_cell_A": 1.77, "guest_to_neighbours_A": {"Al": [1.82, 1.82], "Sc": [2.03]}, "guest_Voronoi_volume_A3": 14.1, "largest_move_of_the_host_A": 0.21, "guest_Bader_charge_e": -1.7, "segregation_energy_eV": -1.63}}, {"form": "interstitial, 1.0 Å from the plane", "such_places_per_nm2": 3.47, "r²SCAN+rVV10": {"nearest_site_of_the_clean_cell_A": 1.71, "guest_to_neighbours_A": {"Al": [1.81, 1.81], "Sc": [2.02]}, "guest_Voronoi_volume_A3": 14.2, "largest_move_of_the_host_A": 0.14, "guest_Bader_charge_e": -1.71, "segregation_energy_eV": -1.61}}, {"form": "interstitial, 1.1 Å from the plane", "such_places_per_nm2": 3.47, "r²SCAN+rVV10": {"nearest_site_of_the_clean_cell_A": 1.71, "guest_to_neighbours_A": {"Al": [1.81, 1.81], "Sc": [2.02]}, "guest_Voronoi_volume_A3": 14.2, "largest_move_of_the_host_A": 0.14, "guest_Bader_charge_e": -1.71, "segregation_energy_eV": -1.61}}, {"form": "interstitial, 1.1 Å from the plane", "such_places_per_nm2": 3.47, "r²SCAN+rVV10": {"nearest_site_of_the_clean_cell_A": 1.7, "guest_to_neighbours_A": {"Al": [1.81, 1.81], "Sc": [2.02]}, "guest_Voronoi_volume_A3": 14.2, "largest_move_of_the_host_A": 0.18, "guest_Bader_charge_e": -1.71, "segregation_energy_eV": -1.6}}], "lowest_form": {"segregation_energy_eV": {"r²SCAN+rVV10": -1.64, "rev-vdW-DF2": -1.43, "RPBE+D4": -1.65}, "agreement": "The methods agree on the sign. In r²SCAN+rVV10, rev-vdW-DF2 and RPBE+D4 the interface binds the guest. They span 0.22 eV, or 13% of the largest."}, "cohesion": {"method": "The cell is parted between its two materials by 13 Å of vacuum, with a dipole correction, and relaxed. The change in the work of separation is the guest's energy on the faces less that in its lowest form at the interface (Rice and Wang's measure), so a positive one strengthens it and a negative one embrittles it. This is ideal brittle parting, with no plasticity, and it matters only as far as the guest gathers there. r²SCAN+rVV10 relaxed 3 of the potential's forms on the faces. The two materials stay joined at the cell's second interface.", "lab_check": "This sort missed its lab check, of the sign of a guest's effect on adhesion. With the guest in the lowest form that counted on either face, r²SCAN (in some cases r²SCAN+rVV10) had the right sign in 12 of 13 cases where it lowers a measured adhesion, and in 6 of 11 where it raises one (3 of 11 before we found values on oxides' faces unsound, and stopped counting them). With the guest kept on the wire's face those were 9 of 13 and 9 of 11. Most of the measurements are loose, and a bare face can be far more reactive than a real one.", "with_the_guest_on_the_face_of_the_wire": {"form": "added, 0.8 Å beyond the outermost plane of the face of Al3Sc", "r²SCAN+rVV10": {"guest_to_neighbours_A": {"Al": [1.82, 1.82], "Sc": [2.03]}, "largest_move_of_the_host_A": 0.14, "guest_Bader_charge_e": -1.7, "change_in_work_function_eV": -0.03, "segregation_energy_eV": -1.64}, "change_in_work_of_separation_eV_per_guest": {"r²SCAN+rVV10": -0.01, "rev-vdW-DF2": -0.04, "RPBE+D4": -0.01}, "at_this_coverage": {"r²SCAN+rVV10": {"J_m2": 0.0, "percent_of_the_clean_work": -0.5}}, "agreement": "In r²SCAN+rVV10, rev-vdW-DF2 and RPBE+D4 the value is within 0.05 eV of zero."}, "with_the_guest_on_the_face_of_the_other_material": {"form": "added, 1.5 Å beyond the outermost plane of the face of C", "r²SCAN+rVV10": {"guest_to_neighbours_A": {"C": [1.45, 1.45]}, "largest_move_of_the_host_A": 0.31, "guest_Bader_charge_e": -0.88, "change_in_work_function_eV": 0.48, "segregation_energy_eV": 4.0}, "change_in_work_of_separation_eV_per_guest": {"r²SCAN+rVV10": 5.64, "rev-vdW-DF2": 5.35, "RPBE+D4": 5.39}, "at_this_coverage": {"r²SCAN+rVV10": {"J_m2": 1.04, "percent_of_the_clean_work": 307.2}}, "agreement": "The methods agree on the sign. In r²SCAN+rVV10, rev-vdW-DF2 and RPBE+D4 it raises the work of this parting, which isn't the easiest. They span 0.29 eV, or 5% of the largest."}}, "structure": {"about": "The lowest form at the interface, relaxed in r²SCAN+rVV10, in Å, from the guest outwards. The interface is normal to z.", "cell": [[8.655, 4.997, 0.0], [-8.655, 4.997, 0.0], [0.0, 0.0, 22.606]], "atoms": "O 0.00 0.00 0.00; Al -0.18 1.64 -0.76; Al 1.33 -0.97 -0.77; Sc -1.58 -0.91 -0.88; C -0.76 0.36 2.86; C -0.04 -0.89 2.85; C -0.04 1.61 2.84; C 1.40 -0.89 2.84; Al 2.80 1.62 -0.89; C 1.40 1.61 2.82; C 2.12 0.36 2.82; Al -0.17 -3.48 -0.87; Al -3.10 1.59 -0.87; C -2.21 0.36 2.84; C -0.76 -2.13 2.84; Sc 1.31 0.75 -3.33; Al -1.60 0.76 -3.23; Al -0.14 -1.77 -3.22; C -0.77 2.86 2.83; C 2.12 -2.14 2.83; C -2.93 -0.88 2.83; C -2.21 -2.13 2.83; Sc 4.15 -0.92 -0.99; Sc 1.28 4.05 -0.99; C -2.93 1.61 2.83; Al 2.66 -3.40 -0.81; Al -1.62 4.00 -0.80; C -0.04 -3.38 2.83; C 2.12 2.86 2.81; C 3.56 0.36 2.80; C -2.21 2.86 2.83; Al -0.17 3.21 -3.29; Al 2.70 -1.76 -3.29; C 1.40 -3.38 2.83; Al -4.50 -0.94 -0.80; Al -3.06 -1.78 -3.25; C -0.04 4.11 2.81; C 3.56 -2.14 2.81; C 1.40 4.11 2.80; C 4.28 -0.89 2.80; C -4.37 -0.89 2.82; Al 2.76 3.23 -3.27; C 3.56 2.86 2.81; Al 4.18 0.77 -3.27; C 4.28 1.61 2.81; C -4.37 1.61 2.82; Al -3.03 3.21 -3.27; Al 1.27 -4.24 -3.27; Al -0.16 -0.10 -5.65; Sc -4.52 0.75 -3.33; C -5.09 0.36 2.82; Al 5.59 1.57 -0.80; C 0.57 0.30 6.15; C -0.87 0.30 6.16; Al 1.29 2.40 -5.67; Al 2.73 -0.10 -5.66; Sc -1.60 2.39 -5.65; Sc 1.28 -2.60 -5.65; C 1.29 -0.95 6.15; Al -3.04 -0.11 -5.65; Al -1.60 -2.60 -5.65; C -1.59 -0.95 6.16; C 5.73 -0.89 2.81; C 1.29 1.55 6.15; C -1.59 1.55 6.16; C 0.57 -2.20 6.16; C 5.73 1.61 2.82; C -0.87 -2.20 6.16; C 2.74 -0.95 6.13; C 0.57 2.80 6.16; C -0.87 2.80 6.16; C 2.74 1.55 6.15; C -3.03 -0.95 6.16; C -3.03 1.55 6.15; C 6.45 0.36 2.82; C 3.46 0.30 6.13; C -6.53 0.36 2.81; C 1.29 -3.45 6.16; C -3.76 0.30 6.15; C -1.59 -3.45 6.15; C 3.46 -2.20 6.13; Sc 4.17 2.40 -5.65; C 1.29 4.05 6.15; Al -0.16 4.89 -5.66; C -1.59 4.05 6.15; C -3.75 -2.20 6.16; C 3.46 2.80 6.16; Al -4.49 2.40 -5.66; C -3.75 2.80 6.13; Sc 7.05 0.70 -3.33; C 4.90 0.30 6.13; Al 5.61 -0.10 -5.66; C -5.20 0.30 6.15; Al -0.16 1.56 -8.01; Al 1.29 -0.94 -8.01; Al -5.93 -0.10 -5.66; Sc -1.60 -0.94 -8.02; C 5.62 -0.95 6.13; C 7.89 0.36 2.82; C 5.62 1.55 6.15; C -5.92 -0.95 6.16; Al 2.73 1.56 -8.02; C -5.92 1.55 6.15; Al -3.04 1.56 -8.02; Al -0.15 -3.43 -8.02; Sc 1.29 4.06 -8.02; Sc 4.17 -0.94 -8.02; Al -1.60 4.06 -8.02; Al -4.48 -0.94 -8.02; Al -0.17 -0.13 9.76; Al 5.61 1.56 -8.02; C 7.79 0.30 6.15; Al -5.93 1.56 -8.02; Al 1.29 2.41 9.76; Al 2.76 -0.13 9.77; C -8.08 0.30 6.16; Al -3.01 -0.13 9.76; Al -1.59 -2.58 9.76; Sc -1.59 2.38 9.90; Sc 1.29 -2.61 9.90; Sc 1.29 0.72 -10.35; Al -1.59 0.69 -10.41; Al -0.17 -1.76 -10.41; Al -0.13 3.23 -10.41; Al -0.12 4.87 9.76; Al 2.75 -1.76 -10.41; Al 4.18 -2.58 9.77; Al -3.02 -1.76 -10.41; Sc 4.18 2.38 9.90; Al 2.71 3.23 -10.41; Al 4.18 0.69 -10.41; Al 5.59 -0.13 9.77; Sc -4.48 0.72 -10.35; Al -5.94 -0.13 9.76; Al 5.60 -1.76 -10.41; Sc 7.06 0.72 -10.35; Al -7.36 0.69 -10.41"}, "run_times": ["r²SCAN+rVV10 stresses of the perfect crystal, for its lattice, in the DFT code (4 atoms): 7 s on 16 vCPUs (AMD EPYC).", "relaxations with the learned potential PET-MAD, which propose the guest's sites, 3 runs (108 to 136 atoms): 129 to 218 s each on 16 vCPUs (AMD EPYC, Intel Xeon).", "r²SCAN+rVV10 relaxation, 16 runs (108 to 137 atoms): 106 to 1,631 s each on 8 vCPUs (AMD EPYC, Intel Xeon).", "r²SCAN+rVV10 single point, with a search for lower electronic states, in the DFT code, 3 runs (108 to 109 atoms): 238 to 448 s each on 8 vCPUs (AMD EPYC, Intel Xeon).", "rev-vdW-DF2 stresses of the perfect crystal, for its lattice, in the DFT code (4 atoms): 7 s on 16 vCPUs (AMD EPYC).", "rev-vdW-DF2 single point, with a search for lower electronic states, in the DFT code, 2 runs (108 to 109 atoms): 225 to 230 s each on 8 vCPUs (Intel Xeon).", "RPBE+D4 stresses of the perfect crystal, for its lattice, in the DFT code (4 atoms): 8 s on 16 vCPUs (AMD EPYC).", "RPBE+D4 single point, with a search for lower electronic states, in the DFT code, 2 runs (108 to 109 atoms): 185 to 199 s each on 8 vCPUs (AMD EPYC, Intel Xeon).", "r²SCAN+rVV10 single point, with a search for lower electronic states, in the DFT code, 7 runs (136 to 137 atoms): 223 to 371 s each on 16 vCPUs (AMD EPYC, Intel Xeon).", "rev-vdW-DF2 single point, with a search for lower electronic states, in the DFT code, 2 runs (136 to 137 atoms): 197 to 227 s each on 16 vCPUs (AMD EPYC, Intel Xeon).", "RPBE+D4 single point, with a search for lower electronic states, in the DFT code, 2 runs (136 to 137 atoms): 243 to 252 s each on 16 vCPUs (AMD EPYC).", "r²SCAN+rVV10 single point, with a search for lower electronic states, in the DFT code, 4 runs (136 to 137 atoms): 36 to 38 s each on one H200.", "rev-vdW-DF2 single point, with a search for lower electronic states, in the DFT code, 3 runs (136 to 137 atoms): 21 to 23 s each on one H200.", "RPBE+D4 single point, with a search for lower electronic states, in the DFT code, 3 runs (136 to 137 atoms): 20 to 34 s each on one H200."]}